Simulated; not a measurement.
{"material": "amorphous Si₁₄S₅₆Te₃₀", "family": "infrared chalcogenide glasses", "design": {"base": "S", "second": "Te", "second_percent": 30, "third": "Si", "third_percent": 14, "fourth": null, "fourth_percent": 0}, "nominal_atomic_percent": {"S": 56.0, "Si": 14.0, "Te": 30.0}, "method": "One cell of this glass, which learned potentials quenched from the melt and DFT then relaxed. One cell's values scatter about the glass's. The melts were cooled under a load, which was chosen to bring six trial glasses near their measured densities. So fast a quench leaves more disorder than a real glass has, and the composition may really crystallise or unmix. VASP then calculated the cells in r²SCAN+rVV10 at one k-point, without spin. A cell counts as relaxed if no force is over 0.15 eV/Å. A learned potential proposes how the ions follow a strain or a field, and directions in which it slides are pinned. That can leave one cell's modulus a fifth too high. The moduli are Voigt's averages, an upper bound. Neighbours are counted within 0.4 Å of the sum of their covalent radii but not across four-membered rings, and their means are over the atoms. The mean bond length averages each kind of bond's median. The formation energy is from the elements' crystals and molecules, whose runs had their own cutoff and k-meshes, with no correction. The electrons' responses are plain r²SCAN's. The spectrum is of independent electrons on a finer mesh, with the empty bands raised by HSE06's shift. Tauc's line is fitted where α is 100,000 to 400,000 per cm. The index is at 1550 nm, from that spectrum alone. The index leaves out the defects' absorption, below the Tauc gap or under 0.25 eV in r²SCAN. A nearly gapless cell's index can be a fifth from the others'.", "check_against_measurements": {"summary": "Against measurements on chalcogenide films and glasses, this method's mean error, and its root-mean-square error in a change, were: density 3% low and 4% (32 cases, and 1 with no value); Young's modulus 14% low and 20% (32 cases); index 7% high and 11% (18 cases); dielectric constant κ 4% high and 24% (8 cases, and 2 with no value); Tauc gap 22% low and 29% (27 cases). Over amorphous materials of all sorts, they were 1% high and 2% for 50 bond lengths, and 1% high and 13% for 53 coordination numbers. Between like materials the Tauc gap did no better than predicting no change. There were too few cases to judge dielectric constant κ. No formation energy or thermal conductivity was compared.", "properties": {"density": {"bar": "met", "least_change_taken_as_resolved": "10%"}, "Young's modulus": {"bar": "missed, with an error in a change of 20%, against a bar of 13% and 44% for predicting no change", "least_change_taken_as_resolved": "22%"}, "refractive index": {"bar": "missed, with an error in a change of 11%, against a bar of 3.5% and 22% for predicting no change", "least_change_taken_as_resolved": "13%"}, "mean bond length": {"bar": "missed, with an error in a change of 2.7% among films, against a bar of 2% and 22% for predicting no change", "least_change_taken_as_resolved": "4%"}, "mean coordination number": {"bar": "missed, with an error in a change of 13% (15% among films), against a bar of 10% and 69% for predicting no change", "least_change_taken_as_resolved": "17%"}}, "failed": {"Tauc gap, between like materials": "an error in a change of 29%, against a bar of 9% and 24% for predicting no change"}}, "atoms_in_the_cell": {"S": 56, "Si": 14, "Te": 30}, "density_g_per_cm3": 3.448, "youngs_modulus_gpa": 17.383, "mean_coordination": 2.36, "mean_bond_length_angstrom": 2.324, "formation_energy_ev_per_atom": -0.196, "refractive_index": 2.931, "tauc_gap_ev": 1.169, "bulk_modulus_gpa": 13.938, "shear_modulus_gpa": 6.727, "hse06_gap_between_levels_at_gamma_ev": 0.593, "failures": ["It gave no response to a field. Its gap in r²SCAN is under 0.25 eV, which is too narrow for a finite field."], "structure_from_the_learned_potential": {"cubic_cell_side_angstrom": 14.289, "positions_angstrom": {"S": [[5.29, 1.67, 7.746], [2.918, 10.962, 3.651], [10.32, 9.849, 2.448], [4.926, 3.244, 1.879], [13.65, 10.495, 3.186], [6.034, 7.551, 5.99], [13.285, 6.833, 10.286], [4.096, 11.912, 9.527], [3.031, 6.409, 11.874], [13.812, 11.689, 6.45], [3.145, 13.44, 12.916], [2.719, 13.62, 6.642], [1.946, 8.444, 1.874], [11.787, 9.821, 9.979], [7.312, 5.775, 1.184], [14.099, 0.031, 10.252], [10.7, 4.775, 10.332], [4.094, 6.935, 5.607], [13.581, 9.275, 12.909], [9.76, 12.123, 12.073], [10.73, 13.656, 8.988], [10.836, 7.567, 12.726], [0.197, 0.881, 13.75], [0.943, 11.817, 0.344], [7.212, 0.309, 10.224], [4.7, 8.334, 9.479], [5.287, 8.384, 2.657], [8.506, 0.214, 4.345], [10.402, 12.015, 7.851], [7.864, 9.822, 7.721], [0.793, 8.615, 5.365], [9.26, 13.581, 13.447], [9.166, 6.61, 1.662], [11.53, 9.136, 5.768], [3.3, 13.908, 2.064], [1.677, 9.296, 10.098], [0.817, 1.775, 4.071], [8.784, 6.01, 7.16], [2.033, 6.302, 8.446], [5.461, 5.184, 8.355], [12.546, 7.457, 1.568], [5.436, 0.334, 11.218], [0.18, 12.583, 11.302], [5.798, 12.696, 6.447], [6.515, 4.087, 5.273], [3.263, 10.153, 6.925], [8.423, 11.561, 8.513], [4.653, 1.368, 4.577], [4.353, 10.827, 0.456], [6.522, 8.06, 12.931], [7.18, 11.593, 2.966], [9.757, 2.943, 2.205], [12.854, 5.66, 0.611], [2.982, 3.834, 6.307], [11.196, 10.484, 0.677], [8.954, 10.419, 12.81]], "Si": [[4.902, 2.922, 6.038], [1.001, 13.345, 13.132], [13.359, 9.932, 5.265], [1.272, 9.609, 3.519], [2.991, 12.464, 0.549], [4.659, 0.196, 6.328], [3.98, 12.069, 7.384], [12.351, 8.356, 11.38], [3.75, 9.646, 2.139], [11.975, 8.65, 14.165], [3.664, 5.624, 7.272], [6.779, 5.688, 6.706], [2.83, 7.462, 10.126], [3.398, 9.956, 9.05]], "Te": [[1.867, 1.003, 9.364], [7.76, 9.31, 2.253], [9.429, 12.365, 3.463], [0.605, 6.105, 13.331], [10.319, 1.341, 7.605], [12.27, 3.038, 10.754], [13.836, 3.879, 7.993], [13.729, 3.418, 2.784], [8.343, 7.927, 9.382], [1.836, 3.852, 14.216], [0.254, 5.564, 4.167], [7.822, 1.497, 2.458], [2.413, 3.264, 10.806], [3.332, 5.131, 1.853], [8.5, 3.708, 9.932], [4.224, 1.447, 0.43], [12.583, 5.682, 6.316], [9.11, 6.538, 4.108], [7.094, 9.707, 11.336], [7.146, 5.957, 11.474], [12.877, 1.619, 6.626], [0.114, 13.928, 3.27], [8.83, 1.405, 11.748], [12.433, 8.129, 8.178], [7.931, 4.344, 13.694], [11.999, 0.082, 13.784], [12.417, 13.177, 5.123], [5.01, 2.665, 11.8], [11.316, 2.684, 13.445], [10.349, 4.007, 4.299]]}}, "structure_relaxed_by_dft": {"cubic_cell_side_angstrom": 14.257, "positions_angstrom": {"S": [[5.388, 1.838, 7.588], [2.98, 10.835, 3.587], [10.372, 9.668, 2.574], [5.388, 2.993, 1.435], [13.637, 10.369, 3.14], [5.856, 7.748, 5.854], [13.393, 6.893, 10.355], [4.1, 11.982, 9.518], [3.28, 6.227, 11.713], [13.683, 11.702, 6.346], [3.013, 13.289, 12.796], [2.7, 13.794, 6.654], [1.974, 8.277, 1.907], [11.791, 9.86, 10.004], [7.486, 5.587, 0.926], [13.783, 0.089, 10.553], [10.636, 4.88, 10.191], [3.978, 6.991, 5.447], [13.574, 9.308, 12.968], [9.902, 12.089, 12.246], [10.726, 13.375, 9.107], [10.799, 7.657, 12.655], [0.203, 0.858, 13.875], [0.952, 11.797, 0.534], [7.126, 0.372, 10.189], [4.777, 8.405, 9.32], [5.299, 8.175, 2.486], [8.359, 14.154, 4.759], [10.39, 11.914, 7.777], [7.913, 9.733, 7.421], [0.819, 8.596, 5.393], [8.942, 13.551, 13.39], [9.408, 6.292, 1.378], [11.518, 9.02, 5.772], [3.614, 13.783, 1.937], [1.831, 9.276, 10.266], [0.583, 1.921, 4.171], [8.621, 6.306, 7.179], [1.992, 6.437, 8.393], [5.359, 5.29, 8.233], [12.476, 7.448, 1.529], [5.28, 0.494, 11.017], [14.136, 12.529, 11.473], [5.724, 12.762, 6.421], [6.468, 4.325, 5.157], [3.096, 10.287, 6.963], [8.363, 11.465, 8.249], [4.598, 1.493, 4.474], [4.29, 10.631, 0.329], [6.688, 8.131, 12.567], [7.083, 10.969, 3.475], [10.054, 2.298, 2.498], [12.776, 5.711, 0.462], [2.935, 3.916, 6.203], [11.034, 10.468, 0.787], [8.917, 10.436, 12.734]], "Si": [[4.887, 3.067, 5.914], [0.912, 13.231, 13.211], [13.313, 9.882, 5.22], [1.303, 9.517, 3.485], [3.04, 12.351, 0.5], [4.652, 0.334, 6.256], [3.899, 12.184, 7.384], [12.405, 8.397, 11.407], [3.773, 9.497, 2.07], [11.902, 8.713, 14.139], [3.548, 5.725, 7.161], [6.603, 5.916, 6.6], [2.979, 7.437, 10.094], [3.411, 10.018, 9.066]], "Te": [[1.522, 0.954, 9.448], [7.839, 9.005, 2.283], [9.259, 12.107, 3.754], [0.64, 5.816, 13.466], [10.204, 1.218, 7.95], [12.236, 3.284, 10.961], [13.843, 3.786, 7.93], [13.47, 3.551, 2.904], [8.601, 7.95, 9.127], [1.726, 3.804, 0.801], [0.117, 5.92, 4.181], [7.868, 1.512, 3.056], [2.258, 3.332, 10.588], [3.78, 4.771, 2.263], [8.471, 3.768, 9.787], [4.299, 1.326, 0.178], [12.623, 5.735, 6.363], [9.281, 6.46, 3.762], [7.12, 9.909, 11.104], [6.947, 6.039, 11.062], [12.663, 1.568, 6.744], [0.037, 14.037, 3.211], [8.766, 1.178, 11.832], [12.485, 8.185, 8.213], [8.035, 4.523, 13.104], [12.029, 0.265, 13.869], [12.326, 13.128, 4.918], [4.846, 2.848, 11.605], [11.321, 2.872, 13.615], [10.669, 3.853, 4.301]]}}, "run_times": ["melt and quench on a learned NEP in LAMMPS, and an anneal on PET-MAD-S 1.6, 6 runs (100 atoms): 1,038 to 1,184 s each on 4 vCPUs (AMD EPYC).", "r²SCAN+rVV10 relaxation in VASP, 6 runs (100 atoms): 791 to 3,149 s each on 16 vCPUs (AMD EPYC).", "r²SCAN response to a field in VASP, with no result, 3 runs: 121 to 170 s each on 16 vCPUs (AMD EPYC).", "r²SCAN+rVV10 elastic constants in VASP, 4 runs (100 atoms): 1,058 to 1,945 s each on 16 vCPUs (AMD EPYC).", "HSE06 levels in VASP, 4 runs (100 atoms): 182 to 320 s each on 16 vCPUs (AMD EPYC).", "r²SCAN optical spectrum in VASP, 4 runs (100 atoms): 502 to 1,060 s each on 16 vCPUs (AMD EPYC).", "r²SCAN response to a field in VASP (100 atoms): 5,532 s on 16 vCPUs (AMD EPYC).", "r²SCAN+rVV10 force constants in VASP (100 atoms): 1,049 s on 16 vCPUs (AMD EPYC).", "r²SCAN+rVV10 elastic constants in VASP, with no result, 2 runs: 477 to 1,541 s each on 16 vCPUs (AMD EPYC)."]}